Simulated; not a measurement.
{"capacitor": "A film of tetragonal (P4mm) PbZr₀.₅Ti₀.₅O₃ (001), 17 cation planes thick, ending in PbO, at the polar bulk's lattice, between IrO₂-ended SrIrO₃(001) electrodes", "model": "It's a periodic stack at 0 K, which starts as one domain with abrupt, coherent interfaces, though the search may move their outermost anions. One slab of the electrode joins the film's top to the next image's bottom, which shorts the capacitor. The cell's area is 31.8 Å², each plane has 2 of the film's cations, and the electrodes are strained onto it. The alloy is one ordered arrangement, with the same composition in every layer, so its gap can differ from a random alloy's. All but three planes at each face of the film move sideways as one, so in its middle the octahedra can't tilt, nor the film polarise in its plane. Each electrode is centred on the fourfold axis of a simple perovskite's cell, and the stack is held to whatever symmetry it has.", "method": "Plane-wave PAW DFT in VASP 6.6.1 at 520 eV, with 3 irreducible k-points, Gaussian smearing of 0.15 eV and no spin. For each face the learned potential PET-MAD proposed structures, from the registries that keep a simple perovskite's fourfold axis, at one orientation of the electrode. The whole stack's atoms and its third cell vector were then relaxed in r²SCAN+rVV10, with PET-MAD proposing the steps. Every other method is a single point on that structure. A barrier is the distance from the Fermi level to the film's band edge, extrapolated to its outermost cations along the straight line of the electrostatic potential at its middle's atoms, whose slope is the field. In a polar (001) fluorite that line is fitted with a tail from each face, which falls to 31% a plane, so its field is the one that the middle would have without the faces' distortions. r²SCAN+rVV10's edges are those of a crystal that repeats the film's middle, on a Γ-centred mesh and without spin–orbit coupling. Each other method's edges are those, moved by its difference from r²SCAN+rVV10 in the bulk. r²SCAN+rVV10, PBEsol, LDA and RPBE, whose gaps are too small, are each self-consistent in the whole stack, as is TASK, whose gap is wider. The values with HSE06's edges keep r²SCAN+rVV10's potential and Fermi level in the stack. HSE06's shift of the bulk's edges is calculated with the PAW file Pb_d, and everything else with Pb_d_GW. The polarisation is the Berry phase of the crystal that repeats the middle, and the displacement field adds the electrons' response to the film's field, by PBEsol's optical permittivity. A layer's offset is null where it lacks a fifth or more of the bulk's anions. A contact is a pair within 1.2 times the sum of its covalent radii, and isn't a bond where anions lie between two metals.", "known_errors": "These ideal interfaces miss our marks against measured ones, which are rough, oxidised and full of defects. Our 52 barriers with HSE06's edges are a mean of 0.6 eV (28%) off, counting three that we couldn't calculate as wholly wrong, and their changes between electrodes 0.47 eV (94%), with 71% of signs right. In GaN the Fermi level always came out too near the valence band, by up to 1.2 eV. In our own tests, HSE06 in the whole stack differed from its edges alone by a mean of 0.15 eV, and by up to 0.7 (25%). An electrode twice as thick moved two stacks' barriers by up to 0.07 eV (3%), and Quantum ESPRESSO matched VASP's PBEsol barriers to a mean of 0.01 eV (under 1%). The barriers' changes on switching also miss our mark. Eight are a mean of 0.7 eV (130%) from measured ones, which is worse than guessing no change. SrRuO₃'s screening length on BaTiO₃ is 2.1 and 3.4 times two measured ones. An electrode twice as thick moved two stacks' changes by 0.05 eV (14 and 10%). Faces of nearly the same energy can have very different barriers, and the search can miss a lower one. Between HfO₂, Hf₀.₅Zr₀.₅O₂ and ZrO₂ on one electrode, beyond the usual shift between those films, 30% of the barriers differed by over 0.25 eV (14% of their mean), and the worst by 2.5 eV, which can reverse the change on switching. So such a difference may come from the face that was found, and not from the film or electrode.", "numerical_checks": "The relaxation took 5 DFT points, and left a largest force of 0.024 eV/Å. A single point with spin ended with moments of up to 0.89 µB, on Ir, and an energy 0.332 eV a cell lower. A finer k-mesh moves PBEsol's barriers by up to 0.003 eV (0.1% of its gap), and the voltage across the film from -1.100 to -1.095 V (by 0%). Spin moves r²SCAN+rVV10's barriers by up to 0.136 eV (4.9% of its gap), and the voltage across the film from -1.206 to -1.072 V (by 11%).", "the_film's_bulk": {"lattice": "stress-free", "atoms_in_its_cell": 10, "that_cell's_r²SCAN+rVV10_edges_A": [5.64, 5.64, 4.257], "angles_deg": [90.0, 90.0, 90.0], "gaps_eV": {"r²SCAN+rVV10": 2.8, "PBEsol": 2.39, "LDA": 2.34, "RPBE": 2.49, "TASK": 3.41, "HSE06": 3.51}, "the_polar_phase's_r²SCAN+rVV10_polarisation_across_the_film_uC_per_cm2": 84.5, "its_PBEsol_optical_permittivity": 6.25}, "the_electrodes": {"crystal": "cubic perovskite SrIrO₃", "face": "IrO₂-ended SrIrO₃(001)", "r²SCAN+rVV10_bulk_a_b_c_A": [3.96, 3.96, 3.96], "principal_strains_to_fit_the_film_percent": [0.7, 0.7], "atomic_planes": 7, "atoms_in_its_first_plane": {"Ir": 2, "O": 4}}, "on_switching": {"about": "The downward state is the upward one inverted. Each electrode keeps one registry in both polarities, but its bonding can change. Symmetry holds its faces, which may be at a saddle point. The effective screening length is ε₀ times the barrier's change over the displacement field's, and is negative where that bonding outweighs the imperfect screening.", "either_electrode": {"electron_barrier_with_the_polarisation_pointing_away_less_towards_it_eV": {"r²SCAN+rVV10": 1.21, "PBEsol": 1.1, "LDA": 1.1, "RPBE": 1.15, "TASK": 1.38, "the_methods_agree_in_sign": "yes", "PBEsol_on_a_finer_k-mesh": 1.1, "r²SCAN+rVV10_with_spin": 1.07}, "r²SCAN+rVV10_effective_screening_length_A": 0.072}}, "polarised_upwards": {"outcome": "It stays polar, with 90% of the bulk's polarisation across its middle.", "between_the_outermost_cation_planes_A": 33.72, "barriers_at_the_bottom_and_top_eV": {"HSE06's edges on r²SCAN+rVV10's line-up": {"for_electrons": [2.32, 1.12], "for_holes": [1.21, 2.41]}, "r²SCAN+rVV10": {"for_electrons": [2.02, 0.81], "for_holes": [0.8, 2.01]}, "PBEsol": {"for_electrons": [1.6, 0.5], "for_holes": [0.81, 1.91]}, "LDA": {"for_electrons": [1.54, 0.44], "for_holes": [0.81, 1.91]}, "RPBE": {"for_electrons": [1.69, 0.54], "for_holes": [0.81, 1.96]}, "TASK": {"for_electrons": [2.42, 1.04], "for_holes": [1.0, 2.38]}, "PBEsol_on_a_finer_k-mesh": {"for_electrons": [1.59, 0.5], "for_holes": [0.82, 1.91]}, "r²SCAN+rVV10_with_spin": {"for_electrons": [1.88, 0.81], "for_holes": [0.94, 2.01]}}, "upward_field_in_the_film_MV_per_cm": {"r²SCAN+rVV10": -3.6, "PBEsol": -3.3, "LDA": -3.3, "RPBE": -3.4, "TASK": -4.1}, "r²SCAN+rVV10_in_the_middle": {"upward_polarisation_of_its_structure_at_no_field_uC_per_cm2": 76.4, "upward_displacement_field_uC_per_cm2": 74.4, "strain_across_the_film_percent": -0.7}, "r²SCAN+rVV10_cation_planes_from_the_bottom": {"height_A": [0.0, 1.93, 4.22, 6.14, 8.45, 10.36, 12.68, 14.59, 16.9, 18.82, 21.13, 23.05, 25.36, 27.27, 29.58, 31.49, 33.72], "cations'_offset_above_their_layer's_anions_A": [0.37, 0.31, 0.42, 0.32, 0.43, 0.32, 0.43, 0.32, 0.42, 0.32, 0.43, 0.32, 0.43, 0.32, 0.41, 0.33, 0.34], "that_offset_in_the_bulk_A": [0.48, 0.36, 0.48, 0.36, 0.48, 0.36, 0.48, 0.36, 0.48, 0.36, 0.48, 0.36, 0.48, 0.36, 0.48, 0.36, 0.48], "states_at_the_Fermi_level_per_eV_and_cation": [0.075, 0.014, 0.0021, 0.00038, 4.2e-05, 8.4e-06, 6.5e-07, 2.9e-07, 8.9e-08, 4.2e-07, 2.2e-06, 1.4e-05, 8.9e-05, 0.00042, 0.0038, 0.023, 0.12], "cations'_mean_Bader_charge_e": [1.43, 2.46, 1.4, 2.46, 1.4, 2.46, 1.4, 2.46, 1.4, 2.46, 1.4, 2.46, 1.4, 2.46, 1.4, 2.46, 1.38]}, "r²SCAN+rVV10_interfaces": {"bottom": {"outermost_cations_to_the_electrode's_first_plane_A": 2.42, "that_plane's_buckling_A": 0.21, "outermost_non-metals'_heights_beyond_those_cations_A": {"O": [0.34, 0.4]}, "contacts_from_the_film_to_the_electrode": [{"pair": "O–Ir", "per_nm2": 6.3, "shortest_and_mean_A": [1.89, 1.92]}], "Bader_charge_of_the_electrode's_nearer_half_e_per_nm2": -0.09, "outermost_non-metals'_mean_Bader_charges_e": {"O": -1.06}, "search": "Of 4 structures relaxed on PET-MAD, no other was distinct and low enough to try in DFT."}, "top": {"outermost_cations_to_the_electrode's_first_plane_A": 1.57, "that_plane's_buckling_A": 0.26, "outermost_non-metals'_heights_beyond_those_cations_A": {"O": [-0.39, -0.28]}, "contacts_from_the_film_to_the_electrode": [{"pair": "O–Ir", "per_nm2": 6.3, "shortest_and_mean_A": [2.04, 2.08]}, {"pair": "Pb–O", "per_nm2": 25.2, "shortest_and_mean_A": [2.49, 2.49]}, {"pair": "Pb–Ir", "per_nm2": 25.2, "shortest_and_mean_A": [3.31, 3.31]}, {"pair": "Pb–Sr", "per_nm2": 6.3, "shortest_and_mean_A": [3.88, 3.88]}], "Bader_charge_of_the_electrode's_nearer_half_e_per_nm2": -2.85, "outermost_non-metals'_mean_Bader_charges_e": {"O": -1.17}, "search": "Of 4 structures relaxed on PET-MAD, no other was distinct and low enough to try in DFT."}}, "r²SCAN+rVV10_structure": {"formula": "O72Pb18Ti8Zr8Ir8Sr6", "cell_A": [[5.64, 0.0, 0.0], [0.0, 5.64, 0.0], [0.0, 0.0, 49.688]], "only_these_atoms_are_printed": "those from 0.7 Å inside the outermost cations' planes to 3.7 Å outside", "atoms_x_y_z_A": "O 4.23 4.23 -2.49; O 1.41 4.23 -2.49; O 4.23 1.41 -2.49; O 1.41 1.41 -2.49; Ir 0.00 2.82 -2.29; Ir 2.82 5.64 -2.28; O 0.00 2.82 -0.40; O 2.82 5.64 -0.34; Pb 0.00 5.64 0.00; Pb 2.82 2.82 0.00; O 0.00 2.82 33.33; O 2.82 5.64 33.44; Pb 0.00 5.64 33.72; Pb 2.82 2.82 33.72; O 1.41 1.41 35.21; O 4.23 1.41 35.21; O 1.41 4.23 35.21; O 4.23 4.23 35.21; Ir 0.00 2.82 35.45; Ir 2.82 5.64 35.47"}}, "notes_on_the_results": {"doubts": ["In this stack, spin moves r²SCAN+rVV10's barriers by up to 0.136 eV (4.9% of its gap), and the voltage across the film from -1.206 to -1.072 V (by 11%)."]}, "run_times": ["r²SCAN+rVV10 relaxation of the film's bulk crystal in VASP (10 atoms): 1,257 s on 32 vCPUs (AMD EPYC).", "r²SCAN+rVV10, PBEsol, LDA, RPBE, TASK band edges of the film's bulk crystal in VASP (10 atoms): 85 s on 32 vCPUs (Intel Xeon).", "r²SCAN+rVV10, HSE06 band edges of the film's bulk crystal in VASP (10 atoms): 693 s on 32 vCPUs (Intel Xeon).", "r²SCAN+rVV10 Berry phases and PBEsol optical permittivity of the film's bulk crystal in VASP (10 atoms): 936 s on 32 vCPUs (AMD EPYC).", "r²SCAN+rVV10 relaxation of an electrode's bulk crystal in VASP (5 atoms): 329 s on 16 vCPUs (AMD EPYC).", "search for an interface's structure with the learned potential PET-MAD, 2 runs (70 atoms): 33 to 47 s each on 8 vCPUs (AMD EPYC).", "first relaxation of a capacitor with the learned potential PET-MAD (120 atoms): 16 s on 8 vCPUs (Intel Xeon).", "r²SCAN+rVV10 relaxation of a capacitor in VASP, with steps from PET-MAD (120 atoms): 2,544 s on 32 vCPUs (AMD EPYC).", "r²SCAN+rVV10 single point of a capacitor in VASP, with Bader charges by critic2 (120 atoms): 1,071 s on 32 vCPUs (AMD EPYC).", "PBEsol, LDA, RPBE single points of a capacitor in VASP (120 atoms): 1,493 s on 32 vCPUs (AMD EPYC).", "PBEsol single point of a capacitor in VASP (120 atoms): 1,618 s on 32 vCPUs (AMD EPYC).", "r²SCAN+rVV10 single point of a capacitor with spin in VASP (120 atoms): 3,023 s on 32 vCPUs (AMD EPYC).", "TASK single point of a capacitor in VASP (120 atoms): 885 s on 32 vCPUs (AMD EPYC).", "r²SCAN+rVV10 band edges and Berry phase of a crystal that repeats the film's middle in VASP (10 atoms): 103 s on 32 vCPUs (AMD EPYC)."]}